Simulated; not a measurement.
{"formula": "Ba2TaMoO6", "space_group": "Fm-3m", "property": "dielectric response", "method": {"name": "r²SCAN+U (U = 2.7 eV on Mo) finite displacements for the vibrations and the Born charges, by forces and Berry phases, and HSE06 perturbation theory for the electronic permittivity, at 0 K, in its magnetic order and averaged over that order's domains", "program": "dft", "known_error": "In our tests of this method on magnetic insulators in which HSE06 gave a value, most of them with a U, the electronic permittivity was typically 5% from the measured one (12 crystals, whose mean errors reached 10%), and the static one typically 7% (15, many measured at room temperature, whose mean errors reached 21%), but no tested crystal had a moment on a 4d or 5d metal."}, "notes": ["Perturbation theory here doesn't take r²SCAN with spin, so the electronic permittivity is HSE06's, on the same structure.", "The indices and the reflectance, at normal incidence, hold well below the gap and above the vibrations, and the polarisability is by Clausius and Mossotti's relation.", "Tensors have x along a and y in the plane of a and b, and a Born tensor is that of the atom at its site's listed position, with a row for each direction of the field.", "The listed frequencies are harmonic, at Γ and transverse, with each degenerate set given once. Stability away from Γ wasn't calculated.", "The values leave out spin–orbit coupling.", "The remaining notes are on the crystal's structure and ground state.", "The gap in r²SCAN+U may be too narrow, but a U on Mo or W can also open a gap in a crystal that is really a metal.", "r²SCAN+U can choose the wrong magnetic order, or give one to a crystal that really has none."], "caution": "The crystal's structure or ground state is in some doubt; see the notes after the results.", "structure": {"cell": {"a": 8.233}, "sites": [["Ba", "8c", 0.25, 0.25, 0.25], ["Ta", "4a", 0, 0, 0], ["Mo", "4b", 0.5, 0.5, 0.5], ["O", "24e", 0.242, 0, 0]], "relaxed_in": "r²SCAN+U (U = 2.7 eV on Mo)", "starting_structure": "a calculated one from the Alexandria database"}, "values": {"static_permittivity": 20.7, "electronic_permittivity": 5.34, "ionic_permittivity": 15.4, "refractive_index": 2.31, "principal_refractive_indices": [2.31, 2.31, 2.31], "birefringence": 0.0, "reflectance_below_the_gap": 0.157, "electronic_polarisability_Å3_per_formula_unit": 19.7, "static_permittivity_tensor": [[20.7, 0, 0], [0, 20.7, 0], [0, 0, 20.7]], "electronic_permittivity_tensor": [[5.34, 0, 0], [0, 5.34, 0], [0, 0, 5.34]], "born_charges_e": [{"site": "Ba", "mean": 2.83}, {"site": "Ta", "mean": 7.41}, {"site": "Mo", "mean": 3.6}, {"site": "O", "mean": -2.78, "tensor": [[-4.8, 0, 0], [0, -1.77, 0], [0, 0, -1.77]]}], "infrared_active_frequencies_cm-1": [124, 260, 309, 534], "permittivity_that_each_adds": [4.94, 1.38, 6.63, 2.41], "other_optical_frequencies_cm-1": [115, 115, 281, 388, 628, 809], "highest_polar_longitudinal_frequency_cm-1": 700}, "ground_state": {"method": "r²SCAN+U", "program": "dft", "energy_above_hull_meV_per_atom": 0, "magnetic_order": "antiferromagnetic"}, "notes_on_the_results": {"notes": ["Of the 15.4 that the ions add to the mean permittivity, 6.63 comes from the vibration at 309 cm⁻¹ (kinetic energy 69% O and 27% Mo), 4.94 from that at 124 cm⁻¹ (58% Ba, 20% Ta, 12% O and 10% Mo) and 2.41 from that at 534 cm⁻¹ (98% O). The polar vibrations' mean frequency, weighted by what each adds and taken over inverse squares, is 191 cm⁻¹.", "The lowest optical vibration's kinetic energy is 100% Ba, and the highest one's 100% O.", "The structure's symmetry forbids piezoelectricity.", "For comparison, the crystal was relaxed again and calculated wholly in PBEsol, with a U of 4.38 eV on Mo. Its volume there is 1.8% smaller. Its gap on the k-mesh is then 1.65 eV. That gives a mean electronic permittivity of 5.71 and a static one of 21.8, with the lowest vibration at 94 cm⁻¹. That relaxation, and any run in PBEsol with phonons or Berry phases, count in this record's times, but not in its values.", "The remaining notes are on the crystal's structure and ground state.", "The lowest calculated mixture of competing phases rests on the fitted energy of Mo, with which that metal's compounds are usually off by 0.1 eV for each of its atoms, and seldom by over 0.3. Alloys and other metal-rich compounds of Mo are left out in r²SCAN+U, and one of them might lower the mixture."]}, "run_times": {"this_property": ["r²SCAN+U finite-difference Γ-point phonons with their ground state (20 atoms, 64 k-points, spin-polarised): 1.8 min on 16 vCPUs (AMD EPYC).", "r²SCAN+U single point with Berry-phase polarisation, 5 runs (20 atoms, 100 k-points, spin-polarised): 20 to 40 s each on 4 vCPUs (AMD EPYC), summing to 3.0 min.", "r²SCAN+U single point with Berry-phase polarisation, 8 runs (20 atoms, 100 k-points, spin-polarised): 18 to 39 s each on 16 vCPUs (AMD EPYC), summing to 3.2 min.", "HSE06 single point (20 atoms, 3×3×3 k-mesh, spin-polarised): 21 s on 16 vCPUs (AMD EPYC).", "HSE06 DFPT permittivity and Born charges with their ground state (20 atoms, 3×3×3 k-mesh, further k-points of its own for the field's response, spin-polarised): 2.7 min on 32 vCPUs (AMD EPYC).", "PBEsol+U single point, 2 runs (20 atoms, spin-polarised): 13 s (36 k-points) and 19 s (150 k-points) on 4 vCPUs (AMD EPYC).", "PBEsol+U relaxation (20 atoms, 36 k-points, spin-polarised, 5 steps): 22 s on 4 vCPUs (AMD EPYC).", "PBEsol+U single point with band energies, 3 runs (20 atoms, 150 k-points, spin-polarised): from 12 s (bands at 18 k-points) to 20 s (bands at 66 k-points) on 16 vCPUs (AMD EPYC), summing to 47 s.", "PBEsol+U DFPT Γ-point phonons, permittivity and Born charges with their ground state (20 atoms, 64 k-points, further k-points of its own for the field's response, spin-polarised): 78 s on 16 vCPUs (AMD EPYC).", "Together these used 3.7 vCPU-hours."]}}